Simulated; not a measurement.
{"formula": "Fe3Al2Ge", "space_group": "P6_3/mmc", "property": "magnetocrystalline anisotropy and orbital moments", "method": {"name": "r²SCAN with spin–orbit coupling, in the projected form, by second variation, summed by tetrahedra, without the spins' canting", "program": "dft", "known_error": "On 20 ferromagnetic metals in our tests, given their measured structures and orders, it had the measured easy direction for 16 and the anisotropy constant within a factor of two for 10, but another order can reverse its sign. r²SCAN has no unique form for spins that can tilt. On 60 random magnets with small cells, in the DFT code but with smearing, older PAW data and coarser k-meshes, the spin–orbit part in its multicollinear form, which we trust less, differed from the projected form's by a median of 21%, and had the other sign for 6."}, "notes": ["The anisotropy is for 0 K, and includes the dipolar energy. We haven't tested the orbital moments against measurements.", "The remaining notes are on the crystal's structure and ground state.", "r²SCAN puts the magnetic metals Cr, Fe and Co too low in energy beside many of their compounds, so one that has been made can seem unstable, most of all where that element is among its competing phases.", "r²SCAN can give a metal moments that are too large, or that the real one lacks, and can choose the wrong order."], "structure": {"cell": {"a": 4.905, "c": 7.535}, "sites": [["Fe", "6h", 0.1727, 0.3454, 0.25], ["Al", "4f", "1/3", "2/3", 0.5646], ["Ge", "2a", 0, 0, 0]], "relaxed_in": "r²SCAN", "starting_structure": "a calculated one from the Alexandria database"}, "values": {"anisotropy_constant_MJ_per_m3": 0.49, "anisotropy_energy_meV_per_magnetic_atom": 0.079, "easy_axis": "c", "direction_is_clear_of_the_k_point_error": true, "orbital_moments_μB": {"spins along c": {"Fe": 0.054}, "spins along a": {"Fe": 0.05}}}, "ground_state": {"method": "r²SCAN", "program": "dft", "energy_above_hull_meV_per_atom": 52, "magnetic_order": "antiferromagnetic"}, "notes_on_the_results": {"notes": ["In the calculated order, spins are parallel out to 2.54 Å, and opposed in all of the Fe–Fe pairs at 4.04 Å and in none at 4.25 Å. The real crystal's pattern can be another.", "Spin–orbit coupling is added to the collinear state by second variation. In r²SCAN the spin moments within atomic spheres are Fe ±2.31, Al ±0.04 μB.", "The easy axis is c. Spins at right angles to it, along a, cost 0.079 meV per magnetic atom more, so K = 0.49 MJ/m³, to within about 0.04 from the k-points and how they are summed.", "In meV per magnetic atom, the energy along a less that along c is made of +0.183 from spin–orbit coupling in second variation with smearing, −0.002 from removing the smearing and −0.102 from the dipolar fields between the atoms (without a sample's shape). Half the change in each element's spin–orbit energy is Fe +0.197, Al −0.002, Ge −0.013. That splits what two elements cause together equally between them, and would add up to the first part if second order were exact.", "Orbital moments are means over a site's atoms, projected on orthogonalised (Löwdin) atomic orbitals, in second variation, and positive where parallel to the atom's spin.", "The dipolar part is summed over the spin density of the run without spin–orbit coupling. It leaves out each atom's field on itself, taking an atom to be all the points that lie nearest to it. With touching spheres as the atoms, it would be −0.101 meV per magnetic atom, in place of −0.102.", "In its projected form, r²SCAN sees the spin density only along the direction that is being tested, so a tilt of the spins away from that direction has no exchange field. Symmetry lets the spins cant when they lie along some of these directions. The projected form leaves out the energy of that canting, which can exceed the whole anisotropy, and reverse its sign.", "The finest k-mesh has 8,640 points. The directions' energies are summed on it by tetrahedra, which have no smearing but converge more slowly with the k-mesh. The density, the spin and orbital moments and the elements' shares have a Gaussian smearing of 0.1 eV. The PAW data and the cutoff, of 561 eV, are the defaults of the DFT code."]}, "run_times": {"this_property": ["r²SCAN single point (12 atoms, 320 k-points, spin-polarised): 68 s on 4 vCPUs (Intel Xeon).", "NumPy and SciPy, dipolar sum over the spin density: 18 s on 4 vCPUs (Intel Xeon).", "r²SCAN single point with force-theorem magnetic anisotropy, continued from the converged state, 2 runs (12 atoms, 320 k-points, spin-polarised): 9.7 min (2,560-point k-mesh for the non-self-consistent bands) and 21 min (8,640-point k-mesh for the non-self-consistent bands) on 4 vCPUs (Intel Xeon).", "Together these used 2.2 vCPU-hours."]}}